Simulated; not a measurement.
{"step": "SiH2I2* → SiH2I* + I*", "covered_by": "CO*, 10 in the cell, or 8.6 a nm²", "face": "NiSi(111)", "about": "Part of a network of reactions for the thermal atomic layer deposition of NiSi on itself. The slab was cut from the crystal at rev-vdW-DF2's lattice (a = 5.156, b = 3.364, c = 5.600 Å), and is 8.2 Å thick, with its lowest 57% of atoms held and Ni and Si outermost. In rev-vdW-DF2 it had the lowest surface energy, by only 1 to 3%, of 39 endings of 9 low-index faces that aren't polar, each in its smallest cell, at chemical potentials midway between those of the film's equilibria with its two neighbouring solids. In rev-vdW-DF2's tests of this slab with Cl, CO and an adatom, a finer k-mesh than the energies' moved an energy of adsorption by up to 0.01 eV (0.8%), a wider cell (where the site was the same) by 0.009 eV (0.7%), and more held layers by 0.03 eV (2.3%), where the percentages are of those energies' mean size.", "method": "Plane-wave PAW DFT in our DFT code. rev-vdW-DF2 made the structures and vibrations, from starts that learned potentials proposed, and r²SCAN+rVV10, optB88-vdW and RPBE are single points on those structures. optB88-vdW is close kin to rev-vdW-DF2, so their agreement shows little. RPBE has no dispersion, so it binds large fragments too weakly, to the slab and to each other. A star marks what is adsorbed. Energies are electronic, with no zero-point energy unless they say so. PET-MAD ran with D3 dispersion. The slab is Ni42Si48, with its lowest 51 atoms held, in a cell of 1.16 nm² by 30 Å, with a dipole correction. Its k-mesh is 2×2 shifted for structures and 3×3 shifted for energies, which are extrapolated from a Gaussian smearing of 0.2 eV. Each energy had a search for lower electronic states. rev-vdW-DF2's also tested for a magnet, and the other methods have spin only where it found one. In a bond or a structure the slab's atoms are marked (s) and the layer's (l), and z is from the slab's highest atom under the layer alone. Atoms count as bonded within 1.22 times the sum of their covalent radii plus 0.1 Å, and hollows of different stacking aren't told apart. Wavenumbers are with the slab held still, so by the reduced mass the stretch of a bond to one of its atoms is too low, by up to about half where that atom is much the lighter. The layer is held still too, so the stretch of a heavy atom's bond to one of its light atoms can be several times too low. The layer's copies are spectators, and whatever the equation names is added to them. Every structure has that same count, which stay whole on the slab but are arranged anew, and its energy is taken against the layer alone, as its own search arranged it, which needn't be the lowest way. What is added can squeeze the spectators into the rest of a small cell, which can cost more than on a wide face at this coverage. Only a metal atom that is added, bare or in a complex, may bond to spectators, and not if one of its ligands is their like. Any other bond to one counts as another species, and so as another step. Whether such a layer would form, or last at a process's temperature, isn't tested here. Each reactant and product is at its lowest found, in a cell of its own with the whole layer. But SiH2I2* was sought by landing the free molecule, so a lower form may lie behind a barrier. A path may pass through such a form, and the values still count from the given one.", "the_layer_alone_in_rev-vdW-DF2": {"copies_by_their_bonds": {"C to 1 Ni": 6, "C to 2 Si": 2, "C to 1 Ni and 3 Si; O to 1 Si": 2}, "it_rebuilds_the_face": "It moves atoms of the slab by up to about 0.8 Å."}, "search": "The learned potential PET-MAD began 36 scans and 80 guesses with the bonds half made, tried tops in 80 further arrangements of the spectators, and refined the lowest. DFT tried 1 of its lowest paths, and a lower one may exist. Moves between sites, of the spectators too, are taken to be faster than the step.", "known_errors": ["Against 15 barriers of small molecules on Ru, Rh, Ir and NiAl, derived from measurements (three are those of functionals that match molecular beams, one of them RPBE), the mean absolute error was 0.41 eV (46% of the mean size) in rev-vdW-DF2, 0.50 (55%) in r²SCAN+rVV10, 0.35 (39%) in optB88-vdW and 0.16 (18%) in RPBE. On average rev-vdW-DF2 put the 7 from the gas 0.56 eV (77%) too low, the 5 splittings on the surface 0.29 eV (31%) too low and the 3 recombinations 0.28 eV (22%) too high. In rev-vdW-DF2, 29 differences between them of over 0.2 eV (0.87 on average) were 58% off, and 86% had the right sign. So rev-vdW-DF2 missed our pass mark (0.2 eV and 25%, with differences under 50% off and 85% right in sign). RPBE met it. Trends between faces are barely tested. No measured case had a halogen, a precursor or a large ligand, or was on Mo or a silicide.", "That check is of clean faces. Among spectators only two values were checked, water's binding among O on Ru and CO's barrier to burning among O on Rh (with 0.44 of a layer, against the measured 0.5), and the mean absolute error was 0.18 eV (20% of the mean size) in rev-vdW-DF2, 0.33 (37%) in r²SCAN+rVV10, 0.18 (21%) in optB88-vdW and 0.27 (30%) in RPBE. These are too few for a pass.", "A lower arrangement may exist. A fragment that is no step's reactant has seldom had such a start.", "Of 161 random states and tops on covered faces, a search twice as long from another seed found one lower by over 0.1 eV for 29 (18%), by 1.12 eV at most, and only a higher one for 25. It found one for 1 of the 2 that had none.", "In 14 random cases with no spin in the narrower cells, VASP's r²SCAN+rVV10 gave the saddles' heights over their two ends within 0.008 eV of this program's on average (1.0% of their mean size), and 0.04 eV at worst."], "outcome": "The top is a saddle that was converged on DFT's forces, with a negative curvature along its mode. DFT relaxations from its two sides gave the structures before and after it. Those could stop at 0.05 eV/Å, so either may be a shelf and no true minimum.", "top_above_the_reactants_eV": {"covered": {"rev-vdW-DF2": 1.99, "r²SCAN+rVV10": 2.48, "optB88-vdW": 2.09, "RPBE": 2.7, "range": "0.71 eV, 31% of their mean size (0.49 eV without RPBE)"}}, "top_above_the_free_molecule_eV": {"covered": {"rev-vdW-DF2": 1.56, "r²SCAN+rVV10": 2.0, "optB88-vdW": 1.47, "RPBE": 3.06, "range": "1.59 eV, 79% of their mean size (0.53 eV without RPBE)", "signs": "agree"}}, "top_above_the_products_eV": {"covered": {"rev-vdW-DF2": 2.41, "r²SCAN+rVV10": 2.76, "optB88-vdW": 2.43, "RPBE": 2.46, "range": "0.35 eV, 14% of their mean size (0.35 eV without RPBE)"}}, "reaction_energy_eV": {"covered": {"rev-vdW-DF2": -0.42, "r²SCAN+rVV10": -0.28, "optB88-vdW": -0.34, "RPBE": 0.24, "range": "0.66 eV, 206% of their mean size (0.14 eV without RPBE)", "signs": "differ, but only by RPBE's"}, "clean": {"rev-vdW-DF2": -1.49, "r²SCAN+rVV10": -1.64, "optB88-vdW": -1.49, "RPBE": -1.46}}, "rates": {"about": "By transition-state theory, at kT/h over the highest in free energy of the top and the two sides, with no tunnelling, diffusion or count of equivalent paths. Where two fragments meet, a constant is per site, and is to be multiplied by both coverages. The adsorbate's atoms vibrate harmonically on a rigid slab, with imaginary modes and those under 50 cm⁻¹ raised to that, which understates the entropy of what is loosely bound. They leave out the layer's own vibrations and the entropy of its arrangements.", "°C": [200, 300, 400], "forward": {"rev-vdW-DF2_zero_point_change_to_the_top_eV": -0.03, "rev-vdW-DF2_prefactor_over_the_top_at_300_°C_per_s": "1.6e+12", "log10_rate_constant_per_s": {"rev-vdW-DF2": [-8.7, -5.0, -2.4], "r²SCAN+rVV10": [-13.9, -9.3, -6.1], "optB88-vdW": [-9.7, -5.9, -3.2], "RPBE": [-16.2, -11.2, -7.7], "range": [7.5, 6.2, 5.3], "range_without_RPBE": [5.2, 4.3, 3.7]}}, "backward": {"rev-vdW-DF2_zero_point_change_to_the_top_eV": -0.04, "rev-vdW-DF2_prefactor_over_the_top_at_300_°C_per_s": "1.0e+13", "log10_rate_constant_per_s": {"rev-vdW-DF2": [-12.4, -7.9, -4.7], "r²SCAN+rVV10": [-16.1, -11.0, -7.4], "optB88-vdW": [-12.5, -8.0, -4.8], "RPBE": [-12.9, -8.3, -5.1], "range": [3.7, 3.1, 2.7], "range_without_RPBE": [3.7, 3.1, 2.7]}}, "from_the_gas": {"about": "Of an ideal gas that is trapped at every collision, and then either leaves or takes this step, on 15 sites a nm². It assumes a free way to where the path begins, which may be a ready hole in the layer, so the real chance may be orders of magnitude lower.", "collisions_per_site_and_s_at_10_Pa": [4800.0, 4400.0, 4000.0], "log10_chance_per_collision_if_the_way_in_is_free": {"rev-vdW-DF2": [-21.5, -18.4, -16.2], "r²SCAN+rVV10": [-26.2, -22.3, -19.5], "optB88-vdW": [-20.6, -17.7, -15.6], "RPBE": [-37.5, -31.6, -27.5], "range": [16.9, 13.9, 11.9], "range_without_RPBE": [5.6, 4.6, 3.9]}}}, "in_rev-vdW-DF2": {"apart": {"SiH2I2*": "it lies clear of the slab", "I*": "I to 1 Si", "SiH2I*": "Si to 1 Si"}, "along_the_path": {"before": {"eV_against_the_top_on_the_structures_mesh": -0.6, "parting_Si2–I5_Å": 2.55, "bonded": "I to 1 Si"}, "top": {"eV_against_the_top_on_the_structures_mesh": 0.0, "parting_Si2–I5_Å": 2.81, "bonded": "Si to 1 Ni; I to 1 Si"}, "after": {"eV_against_the_top_on_the_structures_mesh": -0.68, "parting_Si2–I5_Å": 3.62, "bonded": "Si to 1 Ni; I to 1 Si"}}, "at_the_top": {"bonds_to_the_slab_Å": {"Si2–Ni(s)": [2.8], "I5–Si(s)": [2.67]}, "own_bonds_Å": {"I1–Si2": 2.46, "Si2–H3": 1.48, "Si2–H4": 1.49, "Si2–I5": 2.81}, "bader_charge_e": 0.09, "bader_charges_e": {"I1": -0.43, "Si2": 1.96, "H3": -0.59, "H4": -0.58, "I5": -0.28}, "work_function_eV": {"the_layer_alone": 5.61, "with_it": 5.6}, "wavenumbers_cm-1": "221i 21 32 46 56 80 110 167 298 405 600 638 830 2126 2225", "to_the_nearest_spectators_Å": ["H4–O(l) 2.35", "H3–O(l) 2.62", "Si2–O(l) 3.09"], "structure_Å": "I1 0.00 0.00 4.68; Si2 0.96 0.67 2.52; H3 2.05 1.65 2.70; H4 1.38 -0.66 2.01; I5 -0.96 2.70 2.19; Ni(s) 1.08 0.38 -0.27; Si(s) 0.36 2.51 -0.12; O(l) 0.17 -2.66 2.28; O(l) 4.40 2.45 1.84; O(l) 3.87 -0.34 2.32"}}, "notes": ["On the clean face's lowest proposed path DFT found no saddle, as it only falls towards the products, so there is no top to compare.", "SiH2I2* is bound differently on the clean face (I to 1 Si), so the two faces' values are of unlike states.", "In RPBE the reactant lies above the free molecule at this structure, so barriers and rates from that state mean little there."], "doubts": ["Some of these results are doubtful; see the notes after them."], "notes_on_the_results": {"doubts": ["SiH2I2*, with the layer, moves an atom of the slab by about 0.91 Å, so it doesn't simply lie on the face as that was cut.", "On PET-MAD 38 of 112 starts of SiH2I2* broke up, so it may split where it reaches the slab, as most of those starts put it in a ready hole in the layer. Its state is only the lowest that stayed whole.", "In rev-vdW-DF2 1 of 3 starts of SiH2I2* on the clean face didn't stay as they were. The lowest of those became SiH2I* + I*, 1.44 eV below the given state, which may be short-lived.", "I*, with the layer, moves an atom of the slab by about 0.8 Å, so it doesn't simply lie on the face as that was cut.", "SiH2I*, with the layer, moves an atom of the slab by about 0.78 Å, so it doesn't simply lie on the face as that was cut."]}, "run_times": ["a search for a fragment's layers with the learned potential PET-MAD (132 atoms): 4,384 s on 16 vCPUs (AMD EPYC).", "anneals by molecular dynamics, and relaxations with a learned potential, and not DFT (110 atoms): 133 s on one shared H100.", "relaxations with a learned potential, and not DFT (110 atoms): 2 s on one shared H100.", "rev-vdW-DF2 relaxation of a slab in our DFT code, 5 runs (110 atoms): 96 to 276 s each on 16 vCPUs (AMD EPYC).", "rev-vdW-DF2 single point on a slab in our DFT code, with a search for lower electronic states, 4 runs (110 to 115 atoms): 32 to 502 s each on 16 vCPUs (AMD EPYC, Intel Xeon).", "a search for a fragment's poses with the learned potential PET-MAD (95 atoms): 556 s on 16 vCPUs (AMD EPYC).", "a search for a step's saddles with the learned potential PET-MAD, 2 runs (95 to 115 atoms): 1,350 to 3,145 s each on 16 vCPUs (AMD EPYC, Intel Xeon).", "a search for a fragment's poses among spectators with the learned potential PET-MAD (115 atoms): 895 s on 16 vCPUs (Intel Xeon).", "rev-vdW-DF2 search for a saddle and its ends in our DFT code, with the learned potential PET-MAD choosing the steps (115 atoms): 525 s on 16 vCPUs (AMD EPYC).", "r²SCAN+rVV10 single point on a slab in our DFT code, with a search for lower electronic states, 2 runs (110 to 115 atoms): 267 to 349 s each on 16 vCPUs (AMD EPYC, Intel Xeon).", "optB88-vdW single point on a slab in our DFT code, with a search for lower electronic states, 2 runs (110 to 115 atoms): 63 to 112 s each on 16 vCPUs (AMD EPYC, Intel Xeon).", "RPBE single point on a slab in our DFT code, with a search for lower electronic states, 2 runs (110 to 115 atoms): 50 to 255 s each on 16 vCPUs (AMD EPYC, Intel Xeon).", "rev-vdW-DF2 force constants of an adsorbate by finite differences in our DFT code (115 atoms): 523 s on 16 vCPUs (AMD EPYC)."]}